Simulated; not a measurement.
{"formula": "Sc2CrIr5B2", "space_group": "P4/mbm", "property": "magnetic moments under pressure", "method": {"name": "r²SCAN, from cells of slightly less and more volume with the shape and atoms relaxed, at 0 K", "program": "dft", "known_error": "In our tests of r²SCAN on three strongly magnetic metals, the net moment's fall with pressure was within 12% of the measured one in two of them, but three times too small in YFe₂, and in 29 crystals whose d ln m/d ln V was 1 or more, another meta-GGA found no magnetic order in half, and typically differed by a factor of two in the rest."}, "notes": ["The values leave out spin–orbit coupling.", "The remaining notes are on the crystal's structure and ground state.", "r²SCAN can give a metal moments that are too large, or that the real one lacks, and can choose the wrong order."], "caution": "The crystal's structure or ground state is in some doubt; see the notes after the results.", "values": {"log_moment_slope_with_log_volume": 0.95, "hydrostatic_bulk_modulus_GPa": 244}, "structure": {"cell": {"a": 9.386, "c": 3.042}, "sites": [["Sc", "4g", 0.1767, 0.6767, 0], ["Cr", "2a", 0, 0, 0], ["Ir", "2c", 0, 0.5, 0.5], ["Ir", "8j", 0.0705, 0.218, 0.5], ["B", "4g", 0.377, 0.877, 0]], "relaxed_in": "r²SCAN", "starting_structure": "a calculated one from the Materials Cloud three-dimensional crystals database, as copied in the data set Massive Atomic Diversity"}, "ground_state": {"method": "r²SCAN", "program": "dft", "energy_above_hull_meV_per_atom": 0, "magnetic_order": "antiferromagnetic"}, "notes_on_the_results": {"notes": ["With 2% less and more volume (steps of 0.02 in ln V), and the shape and atoms relaxed, in the same magnetic order, the pressure changes by +5.12 and −4.64 GPa, which is a bulk modulus of 244 GPa. Each 1% of volume changes a by 0.34% and c by 0.32%.", "The integral of the spin density's size, which is 0.34 μB per atom, changes by −1.86% when squeezed and by +1.95% when stretched, so d ln m/d ln V is 0.95.", "The remaining notes are on the crystal's structure and ground state.", "A non-collinear magnetic order, of which none was calculated, is likely to be lower.", "In its magnetic order, a distortion shifts atoms by up to 0.02 Å, which is averaged out in the structure that is given."]}, "run_times": {"this_property": ["r²SCAN relaxation in a fixed cell, 8 runs (80 atoms, 96 k-points, spin-polarised): from 8.2 min to 14 min (both of those: 3 steps) on 16 vCPUs (AMD EPYC), summing to 86 min."]}}